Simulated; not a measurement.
{"formula": "HfSi2O6", "space_group": "C2/c", "property": "shifts of the vibrations at Γ with pressure", "method": {"name": "harmonic modes at Γ, from force constants by perturbation theory in r²SCAN, in cells with 2% less and more volume, with the shape and atoms relaxed", "program": "The DFT code, with our own scripts for the modes and their slopes", "known_error": "In our tests on 14 insulators without moments, half of 62 measured slopes, all under 10 cm⁻¹ per GPa, were met within 0.4, and nine in ten within 1.1."}, "notes": ["A Grüneisen parameter is −d ln ν/d ln V, and a slope is that times the frequency over the bulk modulus, both at zero pressure and 0 K.", "In our tests, two codes' Grüneisen parameters differed by up to 0.15 for lines above 170 cm⁻¹, and mostly by up to 0.4 for those from 90 to 150, and none under 90 was compared. For a line near 90 cm⁻¹ that pressure softens fast, they were −5.9 and −4.4.", "Polar modes are taken at their transverse frequencies.", "The cell's angles change too, so the axes' changes needn't add up to the volume's.", "The values leave out spin–orbit coupling.", "The remaining notes are on the crystal's structure and ground state.", "The gap in r²SCAN is typically 20 to 30% too narrow, by our tests."], "structure": {"cell": {"a": 9.849, "b": 9.137, "c": 5.371, "beta": 109.33}, "sites": [["Hf", "4e", 0, 0.115, 0.25], ["Si", "8f", 0.2007, 0.4198, 0.2427], ["O", "8f", 0.1218, 0.0649, 0.6413], ["O", "8f", 0.1443, 0.2534, 0.212], ["O", "8f", 0.1441, 0.4996, 0.9589]], "relaxed_in": "r²SCAN", "starting_structure": "a calculated one from the Alexandria database"}, "values": {"highest_mode_slope_cm-1_per_GPa": 6.4, "highest_mode_gruneisen_parameter": 0.6, "least_gruneisen_parameter_of_modes_from_50_cm-1": -2.6, "modes": [{"frequency_cm-1": 95, "symmetry": "Bg", "allowed_in": "Raman", "gruneisen_parameter": -0.9, "slope_cm-1_per_GPa": -0.8, "kinetic_energy_and_motion": "Hf 47%, O 29%, Si 24%"}, {"frequency_cm-1": 109, "symmetry": "Bu", "allowed_in": "infrared", "gruneisen_parameter": -2.6, "slope_cm-1_per_GPa": -2.7, "kinetic_energy_and_motion": "O 73%"}, {"frequency_cm-1": 119, "symmetry": "Bg", "allowed_in": "Raman", "gruneisen_parameter": -0.4, "slope_cm-1_per_GPa": -0.4, "kinetic_energy_and_motion": "O 45%, Hf 44%"}, {"frequency_cm-1": 120, "symmetry": "Ag", "allowed_in": "Raman", "gruneisen_parameter": -1.3, "slope_cm-1_per_GPa": -1.5, "kinetic_energy_and_motion": "O 78%, Si 22%"}, {"frequency_cm-1": 138, "symmetry": "Ag", "allowed_in": "Raman", "gruneisen_parameter": 0.1, "slope_cm-1_per_GPa": 0.1, "kinetic_energy_and_motion": "Hf 81%"}, {"frequency_cm-1": 160, "symmetry": "Au", "allowed_in": "infrared", "gruneisen_parameter": -1.9, "slope_cm-1_per_GPa": -2.9, "kinetic_energy_and_motion": "O 54%, Hf 27%, Si 18%"}, {"frequency_cm-1": 167, "symmetry": "Ag", "allowed_in": "Raman", "gruneisen_parameter": -0.5, "slope_cm-1_per_GPa": -0.8, "kinetic_energy_and_motion": "O 72%, Si 24%"}, {"frequency_cm-1": 167, "symmetry": "Bg", "allowed_in": "Raman", "gruneisen_parameter": 0.1, "slope_cm-1_per_GPa": 0.2, "kinetic_energy_and_motion": "Hf 87%"}, {"frequency_cm-1": 184, "symmetry": "Bu", "allowed_in": "infrared", "gruneisen_parameter": -0.91, "slope_cm-1_per_GPa": -1.6, "kinetic_energy_and_motion": "O 68%, Hf 19%"}, {"frequency_cm-1": 208, "symmetry": "Bu", "allowed_in": "infrared", "gruneisen_parameter": -0.26, "slope_cm-1_per_GPa": -0.5, "kinetic_energy_and_motion": "O 52%, Hf 30%, Si 18%"}, {"frequency_cm-1": 208, "symmetry": "Ag", "allowed_in": "Raman", "gruneisen_parameter": 0.8, "slope_cm-1_per_GPa": 1.6, "kinetic_energy_and_motion": "O 66%, Si 29%"}, {"frequency_cm-1": 245, "symmetry": "Au", "allowed_in": "infrared", "gruneisen_parameter": -0.81, "slope_cm-1_per_GPa": -1.9, "kinetic_energy_and_motion": "O 92%"}, {"frequency_cm-1": 266, "symmetry": "Bg", "allowed_in": "Raman", "gruneisen_parameter": -0.12, "slope_cm-1_per_GPa": -0.3, "kinetic_energy_and_motion": "O 92%"}, {"frequency_cm-1": 270, "symmetry": "Bu", "allowed_in": "infrared", "gruneisen_parameter": 0.51, "slope_cm-1_per_GPa": 1.3, "kinetic_energy_and_motion": "O 84%"}, {"frequency_cm-1": 291, "symmetry": "Bg", "allowed_in": "Raman", "gruneisen_parameter": 0.05, "slope_cm-1_per_GPa": 0.1, "kinetic_energy_and_motion": "O 85%"}, {"frequency_cm-1": 299, "symmetry": "Au", "allowed_in": "infrared", "gruneisen_parameter": 0.59, "slope_cm-1_per_GPa": 1.7, "kinetic_energy_and_motion": "O 87%"}, {"frequency_cm-1": 335, "symmetry": "Ag", "allowed_in": "Raman", "gruneisen_parameter": 0.06, "slope_cm-1_per_GPa": 0.2, "kinetic_energy_and_motion": "O 91%"}, {"frequency_cm-1": 339, "symmetry": "Bg", "allowed_in": "Raman", "gruneisen_parameter": 0.4, "slope_cm-1_per_GPa": 1.3, "kinetic_energy_and_motion": "O 86%"}, {"frequency_cm-1": 348, "symmetry": "Bg", "allowed_in": "Raman", "gruneisen_parameter": 0.46, "slope_cm-1_per_GPa": 1.5, "kinetic_energy_and_motion": "O 96%"}, {"frequency_cm-1": 353, "symmetry": "Bu", "allowed_in": "infrared", "gruneisen_parameter": 0.89, "slope_cm-1_per_GPa": 3.0, "kinetic_energy_and_motion": "O 88%"}, {"frequency_cm-1": 368, "symmetry": "Ag", "allowed_in": "Raman", "gruneisen_parameter": 0.72, "slope_cm-1_per_GPa": 2.5, "kinetic_energy_and_motion": "O 86%"}, {"frequency_cm-1": 368, "symmetry": "Au", "allowed_in": "infrared", "gruneisen_parameter": 0.73, "slope_cm-1_per_GPa": 2.6, "kinetic_energy_and_motion": "O 86%"}, {"frequency_cm-1": 377, "symmetry": "Bu", "allowed_in": "infrared", "gruneisen_parameter": 0.11, "slope_cm-1_per_GPa": 0.4, "kinetic_energy_and_motion": "O 74%, Si 23%"}, {"frequency_cm-1": 385, "symmetry": "Au", "allowed_in": "infrared", "gruneisen_parameter": 0.41, "slope_cm-1_per_GPa": 1.5, "kinetic_energy_and_motion": "O 79%, Si 20%"}, {"frequency_cm-1": 392, "symmetry": "Ag", "allowed_in": "Raman", "gruneisen_parameter": 0.21, "slope_cm-1_per_GPa": 0.8, "kinetic_energy_and_motion": "O 79%, Si 21%"}, {"frequency_cm-1": 449, "symmetry": "Bg", "allowed_in": "Raman", "gruneisen_parameter": 0.29, "slope_cm-1_per_GPa": 1.2, "kinetic_energy_and_motion": "O 51%, Si 43%"}, {"frequency_cm-1": 451, "symmetry": "Bu", "allowed_in": "infrared", "gruneisen_parameter": 0.18, "slope_cm-1_per_GPa": 0.8, "kinetic_energy_and_motion": "O 78%, Si 18%"}, {"frequency_cm-1": 456, "symmetry": "Au", "allowed_in": "infrared", "gruneisen_parameter": 0.27, "slope_cm-1_per_GPa": 1.2, "kinetic_energy_and_motion": "O 66%, Si 32%"}, {"frequency_cm-1": 497, "symmetry": "Ag", "allowed_in": "Raman", "gruneisen_parameter": 0.5, "slope_cm-1_per_GPa": 2.4, "kinetic_energy_and_motion": "O 83%, Si 17%"}, {"frequency_cm-1": 506, "symmetry": "Au", "allowed_in": "infrared", "gruneisen_parameter": 0.44, "slope_cm-1_per_GPa": 2.1, "kinetic_energy_and_motion": "O 69%, Si 29%"}, {"frequency_cm-1": 535, "symmetry": "Bg", "allowed_in": "Raman", "gruneisen_parameter": 0.41, "slope_cm-1_per_GPa": 2.1, "kinetic_energy_and_motion": "O 88%"}, {"frequency_cm-1": 578, "symmetry": "Bu", "allowed_in": "infrared", "gruneisen_parameter": 0.33, "slope_cm-1_per_GPa": 1.8, "kinetic_energy_and_motion": "O 64%, Si 28%"}, {"frequency_cm-1": 579, "symmetry": "Ag", "allowed_in": "Raman", "gruneisen_parameter": 0.27, "slope_cm-1_per_GPa": 1.5, "kinetic_energy_and_motion": "O 61%, Si 35%"}, {"frequency_cm-1": 583, "symmetry": "Bg", "allowed_in": "Raman", "gruneisen_parameter": 0.43, "slope_cm-1_per_GPa": 2.4, "kinetic_energy_and_motion": "O 69%, Si 27%"}, {"frequency_cm-1": 599, "symmetry": "Au", "allowed_in": "infrared", "gruneisen_parameter": 0.55, "slope_cm-1_per_GPa": 3.1, "kinetic_energy_and_motion": "O 87%"}, {"frequency_cm-1": 648, "symmetry": "Bu", "allowed_in": "infrared", "gruneisen_parameter": 0.57, "slope_cm-1_per_GPa": 3.5, "kinetic_energy_and_motion": "O 51%, Si 48%"}, {"frequency_cm-1": 692, "symmetry": "Ag", "allowed_in": "Raman", "gruneisen_parameter": 0.72, "slope_cm-1_per_GPa": 4.7, "kinetic_energy_and_motion": "O 59%, Si 41%"}, {"frequency_cm-1": 803, "symmetry": "Au", "allowed_in": "infrared", "gruneisen_parameter": 0.56, "slope_cm-1_per_GPa": 4.3, "kinetic_energy_and_motion": "Si 75%, O 25%; stretches Si–O"}, {"frequency_cm-1": 806, "symmetry": "Bg", "allowed_in": "Raman", "gruneisen_parameter": 0.41, "slope_cm-1_per_GPa": 3.1, "kinetic_energy_and_motion": "Si 76%, O 24%; stretches Si–O"}, {"frequency_cm-1": 818, "symmetry": "Bu", "allowed_in": "infrared", "gruneisen_parameter": 0.75, "slope_cm-1_per_GPa": 5.8, "kinetic_energy_and_motion": "O 62%, Si 37%; stretches Si–O"}, {"frequency_cm-1": 819, "symmetry": "Au", "allowed_in": "infrared", "gruneisen_parameter": 0.79, "slope_cm-1_per_GPa": 6.2, "kinetic_energy_and_motion": "O 61%, Si 39%; stretches Si–O"}, {"frequency_cm-1": 841, "symmetry": "Bg", "allowed_in": "Raman", "gruneisen_parameter": 0.73, "slope_cm-1_per_GPa": 5.8, "kinetic_energy_and_motion": "O 67%, Si 33%; stretches Si–O"}, {"frequency_cm-1": 898, "symmetry": "Ag", "allowed_in": "Raman", "gruneisen_parameter": 0.69, "slope_cm-1_per_GPa": 5.9, "kinetic_energy_and_motion": "O 64%, Si 36%; stretches Si–O"}, {"frequency_cm-1": 963, "symmetry": "Bg", "allowed_in": "Raman", "gruneisen_parameter": 0.76, "slope_cm-1_per_GPa": 7.0, "kinetic_energy_and_motion": "O 72%, Si 28%; stretches Si–O"}, {"frequency_cm-1": 1009, "symmetry": "Bu", "allowed_in": "infrared", "gruneisen_parameter": 0.66, "slope_cm-1_per_GPa": 6.4, "kinetic_energy_and_motion": "O 72%, Si 28%; stretches Si–O"}, {"frequency_cm-1": 1010, "symmetry": "Au", "allowed_in": "infrared", "gruneisen_parameter": 0.6, "slope_cm-1_per_GPa": 5.8, "kinetic_energy_and_motion": "O 76%, Si 24%; stretches Si–O"}, {"frequency_cm-1": 1048, "symmetry": "Ag", "allowed_in": "Raman", "gruneisen_parameter": 0.63, "slope_cm-1_per_GPa": 6.3, "kinetic_energy_and_motion": "O 77%, Si 23%; stretches Si–O"}, {"frequency_cm-1": 1063, "symmetry": "Bu", "allowed_in": "infrared", "gruneisen_parameter": 0.59, "slope_cm-1_per_GPa": 6.0, "kinetic_energy_and_motion": "O 74%, Si 26%; stretches Si–O"}, {"frequency_cm-1": 1067, "symmetry": "Ag", "allowed_in": "Raman", "gruneisen_parameter": 0.63, "slope_cm-1_per_GPa": 6.4, "kinetic_energy_and_motion": "O 74%, Si 26%; stretches Si–O"}, {"frequency_cm-1": 1109, "symmetry": "Au", "allowed_in": "infrared", "gruneisen_parameter": 0.61, "slope_cm-1_per_GPa": 6.5, "kinetic_energy_and_motion": "O 89%; stretches Si–O"}, {"frequency_cm-1": 1114, "symmetry": "Bg", "allowed_in": "Raman", "gruneisen_parameter": 0.6, "slope_cm-1_per_GPa": 6.4, "kinetic_energy_and_motion": "O 88%; stretches Si–O"}], "bulk_modulus_GPa": 105, "percent_change_of_axes_for_1_percent_of_volume": {"a": 0.37, "b": 0.25, "c": 0.34}}, "ground_state": {"method": "r²SCAN", "program": "dft", "energy_above_hull_meV_per_atom": 50, "magnetic_order": "none"}, "notes_on_the_results": {"notes": ["A separate calculation of its harmonic spectrum, by frozen waves, found no imaginary mode at its own wavevectors."]}, "run_times": {"this_property": ["r²SCAN relaxation in a fixed cell, 9 runs (18 atoms, 168 k-points): from 10 s (4 steps) to 27 s (6 steps) on 16 vCPUs (AMD EPYC), summing to 2.8 min.", "r²SCAN DFPT Γ-point phonons with their ground state, 3 runs (18 atoms, 45 k-points): 27 to 31 s each on 16 vCPUs (AMD EPYC), summing to 86 s.", "Together these used 68 vCPU-minutes."]}}